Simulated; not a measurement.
{"formula": "HoB2C2", "space_group": "P4/mbm", "property": "electron–phonon coupling and superconductivity", "method": {"name": "Harmonic phonons and their coupling to the electrons by linear response in r²SCAN, without spin–orbit coupling, and then the isotropic Eliashberg equations, with an assumed μ* of 0.13, the conventional value (arXiv:cond-mat/9604124), which we take at the phonons' root mean square energy", "program": "our DFT code", "known_error": "In our tests on 39 superconductors it gave 0.3 to 5.5 times the measured transition temperature, and typically 1.3 times, on 20 its λ was typically 1.5 times the value inferred from experiment, and a few metals that hardly superconduct, or don't, got transitions of up to 12 K, but no crystal in those tests has 4f moments."}, "notes": ["The mesh of phonons stands for a supercell 13 Å wide. The electrons' smearing of 0.4 eV, with which the phonons were calculated, can hide a weak charge-density wave. For the sums over the Fermi surface, the phonons and their coupling were interpolated onto a much denser mesh.", "The 4f moments of Ho, which would break the pairs and could remove any transition, are left out.", "Our own script gets the gap at 0 K, which is Δ and not 2Δ, from the isotropic transition by Mitrović's fit, the coherence length from that gap, and the penetration depth from λ and the plasma energy, as means over directions for a crystal without defects.", "The remaining notes are on the crystal's structure and ground state.", "Ho is calculated as trivalent, with its 4f electrons held in the core, so their moment and levels are left out. Its PAW file is pslibrary's, regenerated with an added f projector that was set by agreement with VASP."], "structure": {"cell": {"a": 5.324, "c": 3.531}, "sites": [["Ho", "2a", 0, 0, 0], ["B", "4h", 0.1362, 0.6362, 0.5], ["C", "4h", 0.3377, 0.8377, 0.5]], "relaxed_in": "r²SCAN", "starting_structure": "a measured one from the Crystallography Open Database"}, "values": {"electron_phonon_coupling_lambda": 0.51, "lambda_by_the_element_that_moves": {"Ho": 0.13, "B": 0.2, "C": 0.18}, "three_lowest_branches_share_of_lambda_percent": 11, "most_strongly_coupled_share_of_the_zone_that_gives_half_of_lambda_percent": 41, "superconducting_temperature_without_4f_moments_K": 2.7, "superconducting_temperature_at_other_mu_star_without_4f_moments_K": {"0.10": 4.6, "0.16": 1.4}, "superconducting_temperature_anisotropic_without_4f_moments_K": 2.9, "superconducting_temperature_by_mcmillans_formula_without_4f_moments_K": 3.3, "superconducting_temperature_by_allen_and_dynes_formula_without_4f_moments_K": 3.4, "superconducting_gap_without_4f_moments_meV": 0.41, "gap_spread_without_4f_moments_percent": 29, "london_penetration_depth_without_4f_moments_nm": 45, "coherence_length_without_4f_moments_nm": 270, "sommerfeld_coefficient_with_phonon_enhancement_mJ_per_K2_per_mol_of_formula_units": 3.0, "states_of_both_spins_at_fermi_level_per_eV_per_atom": 0.17, "plasma_energy_eV": 5.3, "root_mean_square_fermi_speed_1e6_m_per_s": 0.8, "coupling_weighted_logarithmic_mean_phonon_energy_meV": 36, "coupling_weighted_root_mean_square_phonon_energy_meV": 54, "lambda_times_mean_square_phonon_energy_meV2": 1500, "phonon_energy_below_which_half_of_lambda_lies_meV": 34, "highest_phonon_energy_meV": 170}, "ground_state": {"method": "r²SCAN", "program": "our DFT code", "energy_above_hull_meV_per_atom": 0, "magnetic_order_without_4f_moments": "none"}, "notes_on_the_results": {"notes": ["The anisotropic transition temperature is from equations that let the gap vary over the Fermi surface, and follow the density of states away from the Fermi level. At a quarter of that temperature, the middle 90% of the states at the Fermi level have gaps of 0.38 to 0.50 meV, a spread of 29% of their mean.", "With an eighth of the points on the mesh for the Fermi surface, λ comes out within 1%, and the transition within 0.1 K. The full mesh's density of states is within 3% of the converged one. The phonons' own mesh wasn't refined."]}, "run_times": {"this_property": ["Our DFT code, r²SCAN single point, 2 runs (10 atoms): 3 s (90 k-points) and 10 s (882 k-points) on 4 vCPUs.", "Our DFT code, r²SCAN relaxation (10 atoms, 350 k-points, 5 steps): 7 s on 4 vCPUs (AMD EPYC).", "Our DFT code, r²SCAN DFPT electron–phonon coupling with its ground state, Boltzmann resistivity and Eliashberg equations (10 atoms, 432 k-points, 16-point q-mesh, 5,488-point fine k- and q-mesh): 11 min on 60 vCPUs (Intel Xeon).", "Together these used 11 vCPU-hours."]}}